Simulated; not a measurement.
{"formula": "Na4Ni(P2O7)F2", "space_group": "Imma", "property": "relaxed structure and formation energy", "method": {"name": "r²SCAN+U (U = 2.4 eV on Ni)", "program": "dft", "known_error": "On oxides and halides with a U in our tests, it missed measured formation enthalpies by 0.03 eV per atom and volumes by 1% on average. Its competing phases and elements may have used any of our builds. Put on one zero, their energies agreed within 0.13 meV per atom in nine of ten, but about one magnetic run in fifty ended in another state."}, "notes": ["A learned potential took the relaxation's first steps, and DFT finished it. No distortion of lower symmetry was looked for, except any that an order of spins or orbitals brings, so the crystal may be unstable against one.", "The hull is built from a list of measured and predicted phases of these elements, in the same method. Most of those were relaxed by a learned potential and then loosely by DFT, which in a few left the potential's cell as it was.", "The energies of the metals with a U, and of O₂, F₂ and Cl₂, each have a shift that is fitted to measured formation enthalpies.", "In our tests on fluorides of Cr and Co, the method favoured the metal's higher valence by about 0.2 eV per metal atom, which bears on the energy above the hull.", "A label such as Na1 counts that element's sites, in the structure's order.", "The formation energy is relative to bcc Na, Ni's fitted energy, black P (measured enthalpies usually start from red P or else from white P, which lies higher), O₂'s fitted energy and F₂'s fitted energy.", "Our list of phases has no other structure of this formula, so none was compared.", "In our tests on oxides of divalent Mn or Ni, the gap in r²SCAN with a U was mostly too narrow, by up to 1.8 eV.", "r²SCAN+U can choose the wrong magnetic order, or give one to a crystal that really has none."], "values": {"formation_energy_eV_per_atom": -2.496, "energy_above_hull_meV_per_atom": 0, "band_gap_eV": 4.86, "gap_is_direct": false, "least_direct_gap_eV": 4.88, "density_g_per_cm3": 2.95, "volume_Å3_per_atom": 12.75, "magnetic_order": "antiferromagnetic", "kind_of_order_is_decided_in_this_method": true, "net_moment_μB_per_formula_unit": 0.0, "dimensions_of_bonding": 3, "is_polar": false, "nearest_neighbours_Å": {"P–O": 1.51, "Ni–F": 1.98, "Na–F": 2.11, "Na–O": 2.3}, "neighbours": {"Na1": "4 O (2 at 2.39 and 2 at 2.44 Å) and 2 F at 2.63 Å", "Na2": "2 F at 2.11 and 2.18 Å and 4 O (1 at 2.30, 2 at 2.46 and 1 at 3.00 Å)", "Ni": "2 F at 1.98 Å and 4 O at 2.07 Å [NiF₂O₄ octahedron, angles 85 to 95°]", "P": "4 O (1 at 1.51, 2 at 1.53 and 1 at 1.65 Å)", "O1": "2 P at 1.65 Å (125° apart) and 2 Na at 3.00 Å", "O2": "1 P at 1.51 Å and 3 Na (1 at 2.30 and 2 at 2.39 Å)", "O3": "1 P at 1.53 Å, 1 Ni at 2.07 Å (P–O–Ni 122°) and 2 Na at 2.44 and 2.46 Å", "F1": "6 Na (2 at 2.11 and 4 at 2.63 Å, the nearest two 180° apart)", "F2": "2 Ni at 1.98 Å (125° apart) and 2 Na at 2.18 Å"}, "shortest_distances_of_other_pairs_Å": {"Na–P": 3.27, "Na–Na": 3.31, "Na–Ni": 3.35, "Ni–Ni": 3.52}, "lowest_mixture_of_other_formulas": [{"formula": "Na2Ni(PO4)F", "space_group": "P2_1/c", "share_of_atoms": 0.562, "formation_energy_eV_per_atom": -2.393, "structure_is_from": "the Materials Project"}, {"formula": "NaPO3", "space_group": "P-1", "share_of_atoms": 0.312, "formation_energy_eV_per_atom": -2.496, "structure_is_from": "the Materials Project"}, {"formula": "NaF", "space_group": "Fm-3m", "share_of_atoms": 0.125, "formation_energy_eV_per_atom": -2.962, "structure_is_from": "the Materials Project"}], "energy_above_that_mixture_meV_per_atom": 0}, "structure": {"cell": {"a": 7.035, "b": 14.954, "c": 7.759}, "sites": [["Na", "8g", 0.25, 0.0167, 0.25], ["Na", "8h", 0, 0.1389, 0.9513], ["Ni", "4c", 0.25, 0.25, 0.25], ["P", "8h", 0, 0.1524, 0.5311], ["O", "4e", 0, 0.25, 0.6291], ["O", "8h", 0, 0.0847, 0.6745], ["O", "16j", 0.1803, 0.1495, 0.422], ["F", "4a", 0, 0, 0], ["F", "4e", 0, 0.25, 0.1329]], "relaxed_in": "r²SCAN+U (U = 2.4 eV on Ni)", "before_relaxation": {"source": "a calculated one from the Materials Project", "space_group": "Imma", "cell": {"a": 7.157, "b": 15.151, "c": 7.86}, "sites": [["Na", "8g", 0.25, 0.0164, 0.25], ["Na", "8h", 0, 0.1388, 0.9514], ["Ni", "4c", 0.25, 0.25, 0.25], ["P", "8h", 0, 0.1529, 0.53], ["O", "4e", 0, 0.25, 0.6282], ["O", "8h", 0, 0.0855, 0.6732], ["O", "16j", 0.1791, 0.1498, 0.4213], ["F", "4a", 0, 0, 0], ["F", "4e", 0, 0.25, 0.1339]]}}, "notes_on_the_results": {"notes": ["Through its 4 O and 2 F, Na1 shares edges with 6 Na and 1 Ni, and corners with 4 Na (Na–F–Na 96 to 180°) and 4 P. Through its 4 O and 2 F, Na2 shares edges with 5 Na, 2 Ni and 1 P, and corners with 1 Na (Na–F–Na 180°) and 3 P. Through its 4 O and 2 F, Ni shares edges with 6 Na, and corners with 2 Ni (Ni–F–Ni 125°) and 4 P. Through its 4 O, P shares an edge with 1 Na, and corners with 7 Na, 2 Ni and 1 P (P–O–P 125°).", "The relaxed crystal is itself among the listed phases, one from the Materials Project, and the Materials Project or the COD lists a sample in its space group.", "Occupations of the d shells' natural orbitals, out of 1 for each spin, with U = 2.4 eV on Ni: Ni, majority 1.00 × 5 and minority 1.00 × 3, 0.13, 0.11.", "The band gap is indirect, from the zone-boundary point k = (0, 1, 0) to the zone-boundary point k = (0, 0.5, 0.5). The least direct gap lies at a point near k = (0.21, 1, 0.21). Here k is in the reciprocal axes of the conventional cell."]}, "run_times": {"relaxation_and_ground_state": ["The learned potential PET-OMat, first guess at the structure, which DFT may not use (32 atoms): 21 s on 4 vCPUs (AMD EPYC).", "r²SCAN+U single point, 13 runs (spin-polarised): from 8 s (32 atoms, 36 k-points, light settings) to 24 s (32 atoms, 96 k-points) on 16 vCPUs (AMD EPYC), summing to 3.7 min.", "r²SCAN+U single point (32 atoms, 32 k-points, light settings): 16 s on 4 vCPUs (AMD EPYC).", "r²SCAN+U relaxation (32 atoms, 32 k-points, spin-polarised, 6 steps): 23 s on 16 vCPUs (AMD EPYC).", "r²SCAN+U single point with band energies, 2 runs (32 atoms, 96 k-points, spin-polarised): 35 s (bands at 44 k-points) and 38 s (bands at 33 k-points) on 16 vCPUs (AMD EPYC).", "Together these used 87 vCPU-minutes."]}}